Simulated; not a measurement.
{"material": "amorphous Mo₅₄B₄₀W₆", "nominal_atomic_percent": {"B": 40.0, "Mo": 54.0, "W": 6.0}, "how_its_cells_were_made": "The learned potential PET-MAD-S 1.6 cooled 6 melts of about 100 atoms (starting temperature 3600 to 4100 K) at 100 to 110 K/ps, with its pressure corrected to DFT's, to 45% of their starting temperature, and then to 300 K in a few ps. VASP, in r²SCAN at one k-point, without spin, then relaxed each glass's atoms and volume at 0 K. So fast a quench leaves more disorder than a real glass has, and the composition may really crystallise or unmix.", "cell": "Number 6 of 6. One cell's values scatter about the glass's.", "atoms_in_the_cell": {"B": 40, "Mo": 54, "W": 6}, "structure": {"method": "A learned potential's quench, relaxed in r²SCAN by VASP.", "cubic_cell_side_angstrom": 10.61, "positions_angstrom": {"B": [[10.46, 1.77, 5.98], [0.6, 9.66, 7.83], [7.67, 9.33, 8.74], [9.27, 5.9, 9.19], [3.46, 9.77, 9.51], [7.87, 2.09, 0.88], [3.59, 6.36, 3.51], [3.26, 5.6, 1.9], [2.1, 2.64, 8.12], [9.17, 1.64, 9.24], [0.72, 5.81, 4.87], [7.92, 10.06, 5.68], [6.44, 5.87, 6.67], [8.71, 7.3, 10.3], [0.19, 0.25, 1.17], [1.26, 3.2, 9.63], [5.31, 2.17, 7.25], [2.37, 6.63, 0.75], [5.05, 5.13, 5.87], [5.27, 7.36, 10.17], [5.02, 8.95, 6.29], [1.03, 3.03, 2.41], [7.39, 6.79, 3.16], [9.15, 8.81, 5.89], [2.85, 0.55, 10.3], [0.14, 4.65, 9.51], [6.14, 9.68, 5.13], [4.55, 8.89, 10.6], [2.36, 6.96, 7.4], [9.77, 5.03, 5.45], [1.14, 7.96, 8.04], [3.8, 3.81, 1.52], [6.28, 7.84, 2.47], [3.2, 0.26, 3.5], [3.31, 9.72, 2.23], [6.48, 1.36, 1.89], [0.96, 9.0, 9.35], [2.15, 10.28, 5.07], [5.59, 1.99, 9.06], [8.46, 5.59, 2.71]], "Mo": [[7.2, 1.01, 4.19], [5.44, 9.12, 8.66], [5.48, 9.97, 2.89], [9.51, 9.63, 10.24], [0.86, 0.78, 9.54], [10.14, 2.54, 0.55], [5.54, 7.22, 4.59], [9.98, 10.57, 4.83], [2.59, 4.2, 3.49], [8.45, 0.06, 1.87], [2.2, 1.39, 1.61], [5.56, 4.22, 8.24], [1.53, 0.85, 6.83], [3.36, 8.6, 4.28], [1.77, 9.15, 0.72], [7.51, 5.27, 4.77], [5.84, 3.16, 0.52], [7.26, 0.72, 9.94], [4.21, 7.64, 1.73], [3.72, 0.93, 8.23], [8.11, 3.82, 9.88], [8.84, 2.9, 5.33], [0.29, 5.92, 7.31], [9.54, 7.09, 4.37], [4.82, 0.4, 0.5], [1.61, 4.47, 0.81], [7.67, 3.34, 2.61], [2.4, 4.88, 8.48], [1.44, 6.9, 2.9], [7.6, 2.49, 7.68], [2.86, 5.99, 5.57], [10.39, 2.95, 8.01], [7.79, 8.89, 3.81], [6.9, 6.04, 1.03], [9.2, 0.22, 7.49], [0.46, 6.93, 10.19], [7.16, 8.09, 6.66], [1.8, 1.84, 4.33], [5.31, 5.01, 2.89], [10.26, 4.41, 3.34], [9.46, 7.89, 1.78], [8.39, 5.04, 7.27], [10.06, 1.58, 2.95], [4.29, 0.62, 5.43], [6.85, 8.76, 0.48], [4.38, 5.39, 10.45], [3.61, 3.25, 6.13], [9.54, 5.29, 0.85], [1.12, 9.77, 3.13], [6.43, 0.24, 7.09], [3.04, 7.61, 9.48], [1.03, 3.77, 5.91], [6.1, 3.07, 5.33], [9.46, 7.99, 8.05]], "W": [[2.97, 9.16, 7.1], [3.41, 2.73, 10.05], [0.86, 8.28, 5.73], [6.98, 6.55, 8.97], [4.63, 6.79, 7.52], [4.66, 2.25, 3.1]]}}, "density": {"method": "The volume that VASP's r²SCAN gave after the learned potential's quench.", "known_error": "Against 31 measured amorphous metals it was 3% high on average, and its root-mean-square error in a change was 9%.", "g_per_cm3": 9.34}, "resistivity": {"method": "Calculated by the Kubo–Greenwood formula, in r²SCAN without spin, by our plane-wave PAW DFT code, at 500 eV on a shifted 3×3×3 mesh. The formula's delta function is broadened to a half-width of 0.1 eV at 1/e of its height. The conductivity is averaged over the axes. The structure is VASP's relaxed one, with no thermal motion, so the temperature enters only by the Fermi function. Spin–orbit coupling, localisation beyond the cell, and a real sample's impurities, voids and surfaces are left out.", "known_error": "It narrowly missed our bar on 93 measured amorphous metals with under 40% of Mn, Fe and Co. It was about 10% low on average, and the root-mean-square error of the logarithm was 26% (32% among films), against 53% for one constant. By a split made afterwards, the 71 that are based on transition metals give 21% against 28%, with 83% of clearly different pairs in the right order, where our bar is 85%. All ten that measure over 300 µΩ cm came out at 0.4 to 0.7 of that. Only one of the 93 held nitrogen, and none was a boride or phosphide of an early transition metal.", "cautions": ["Some of these results are doubtful; see the notes after them."], "at_300_k_microohm_cm": 155.0, "at_other_broadenings_microohm_cm": {"0.05 eV": 172.0, "0.2 eV": 149.0, "0.4 eV": 143.0}, "notes_on_the_results": {"cautions": ["In this cell, the program found no broadening at which the conductivity is level at 300 K.", "Among the checked alloys that were calculated at 100 to 200 µΩ cm, one constant did as well as this method (22%), so a small difference from another such alloy may not be real."]}}, "density_of_states": {"method": "Our sums over the same levels, in r²SCAN without spin, by our plane-wave PAW DFT code, each broadened by exp(−x²/s²) with s = 0.15 eV, and counting both spins.", "known_error": "It wasn't checked against measurements. A measured Sommerfeld coefficient is larger than the bare one, by the electrons' coupling to vibrations and spins.", "at_the_fermi_level_per_ev_and_atom": 0.47}, "run_times": ["r²SCAN ground state and Kubo–Greenwood sums in our DFT code (100 atoms): 135 s on 16 vCPUs (AMD EPYC)."]}